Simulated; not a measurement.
{"formula": "NaLiPaSe3", "space_group": "P2_1/m", "property": "altermagnetism and spin splitting", "method": {"name": "r²SCAN+rVV10", "program": "dft", "known_error": "Its classing of a given order agreed with a second analysis for all 137 antiferromagnets in our tests, so it is as sure as the calculated order and structure."}, "notes": ["These values belong to the calculated collinear order, which may well not be the real one, and another order would have others.", "The values leave out spin–orbit coupling.", "The remaining notes are on the crystal's structure and ground state.", "Few compounds of Pa have been made, so a missing competing phase is likelier than usual.", "A partly filled 5f shell has several states in r²SCAN, and a calculation can end in one that is up to 0.1 eV per atom above the lowest, with another gap and another ranking of the magnetic orders.", "The moments on protactinium are the spins alone, without the orbital moment, which opposes the spin and is usually as large or larger. The real moments on protactinium, and their order, may be quite different, or they may vanish.", "r²SCAN puts the filled 5f levels of protactinium too high and the empty ones too low, so the real gap may be much wider than r²SCAN's.", "With spin–orbit coupling a gap in r²SCAN+rVV10 is usually too narrow, so it needn't be nearer the real one than the gap without.", "r²SCAN+rVV10 can choose the wrong magnetic order, or give one to a crystal that really has none."], "caution": "The crystal's structure or ground state is in some doubt; see the notes after the results.", "values": {"is_altermagnet": false, "largest_spin_moment_within_a_sphere_μB": 0.94}, "structure": {"cell": {"a": 7.171, "b": 4.202, "c": 9.856, "beta": 91.41}, "sites": [["Na", "2e", 0.0853, 0.25, 0.179], ["Li", "2e", 0.7895, 0.25, 0.4811], ["Pa", "2e", 0.4061, 0.25, 0.8117], ["Se", "2e", 0.0822, 0.25, 0.6593], ["Se", "2e", 0.4352, 0.25, 0.3383], ["Se", "2e", 0.7303, 0.25, 0.0059]], "relaxed_in": "r²SCAN+rVV10", "starting_structure": "a calculated one from the Alexandria database"}, "ground_state": {"method": "r²SCAN+rVV10", "program": "dft", "energy_above_hull_meV_per_atom": 33, "magnetic_order": "antiferromagnetic"}, "notes_on_the_results": {"notes": ["In the calculated order, spins are opposed in all of the Pa–Pa pairs at 4.20 Å and in half at 4.45 Å. The real crystal's pattern can be another.", "It isn't an altermagnet, since a translation takes one spin's atoms to the other's, which makes the two spins' bands the same at every k-point. None of the orders that were searched is one.", "The remaining notes are on the crystal's structure and ground state.", "The crystal's relaxation moved far from the starting structure.", "The ground state's band edges weren't searched for again with spin–orbit coupling, so its gap with that may be too wide."]}}